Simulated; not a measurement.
{"material": "amorphous Ge₃₀As₁₃S₃₁Se₂₆", "family": "selector and phase-change alloys", "design": {"base": "Se", "second": "As", "second_percent": 13, "third": "Ge", "third_percent": 30, "fourth": "S", "fourth_percent": 31}, "nominal_atomic_percent": {"As": 13.0, "Ge": 30.0, "S": 31.0, "Se": 26.0}, "method": "One cell of this glass, which learned potentials quenched from the melt and DFT then relaxed. One cell's values scatter about the glass's. The melts were cooled under a load, which was chosen to bring six trial glasses near their measured densities. So fast a quench leaves more disorder than a real glass has, and the composition may really crystallise or unmix. VASP then calculated the cells in r²SCAN+rVV10 at one k-point, without spin. A cell counts as relaxed if no force is over 0.15 eV/Å. A learned potential proposes how the ions follow a strain or a field, and directions in which it slides are pinned. That can leave one cell's modulus a fifth too high. The moduli are Voigt's averages, an upper bound. Neighbours are counted within 0.4 Å of the sum of their covalent radii but not across four-membered rings, and their means are over the atoms. The mean bond length averages each kind of bond's median. The formation energy is from the elements' crystals and molecules, whose runs had their own cutoff and k-meshes, with no correction. The electrons' responses are plain r²SCAN's. The spectrum is of independent electrons on a finer mesh, with the empty bands raised by HSE06's shift. Tauc's line is fitted where α is 100,000 to 400,000 per cm. The index is at 1550 nm, from that spectrum alone. The index leaves out the defects' absorption, below the Tauc gap or under 0.25 eV in r²SCAN. A nearly gapless cell's index can be a fifth from the others'.", "check_against_measurements": {"summary": "Against measurements on chalcogenide films and glasses, this method's mean error, and its root-mean-square error in a change, were: density 3% low and 4% (32 cases, and 1 with no value); Young's modulus 14% low and 20% (32 cases); index 7% high and 11% (18 cases); dielectric constant κ 4% high and 24% (8 cases, and 2 with no value); Tauc gap 22% low and 29% (27 cases). Over amorphous materials of all sorts, they were 1% high and 2% for 50 bond lengths, and 1% high and 13% for 53 coordination numbers. Between like materials the Tauc gap did no better than predicting no change. There were too few cases to judge dielectric constant κ. No formation energy or thermal conductivity was compared.", "properties": {"density": {"bar": "met", "least_change_taken_as_resolved": "10%"}, "Young's modulus": {"bar": "missed, with an error in a change of 20%, against a bar of 13% and 44% for predicting no change", "least_change_taken_as_resolved": "22%"}, "refractive index": {"bar": "missed, with an error in a change of 11%, against a bar of 3.5% and 22% for predicting no change", "least_change_taken_as_resolved": "13%"}, "mean bond length": {"bar": "missed, with an error in a change of 2.7% among films, against a bar of 2% and 22% for predicting no change", "least_change_taken_as_resolved": "4%"}, "mean coordination number": {"bar": "missed, with an error in a change of 13% (15% among films), against a bar of 10% and 69% for predicting no change", "least_change_taken_as_resolved": "17%"}}, "failed": {"Tauc gap, between like materials": "an error in a change of 29%, against a bar of 9% and 24% for predicting no change"}}, "atoms_in_the_cell": {"As": 14, "Ge": 30, "S": 31, "Se": 26}, "density_g_per_cm3": 3.834, "youngs_modulus_gpa": 23.741, "mean_coordination": 2.673, "mean_bond_length_angstrom": 2.34, "formation_energy_ev_per_atom": -0.175, "bulk_modulus_gpa": 16.942, "shear_modulus_gpa": 9.373, "failures": [], "structure_from_the_learned_potential": {"cubic_cell_side_angstrom": 13.935, "positions_angstrom": {"As": [[12.173, 4.909, 5.216], [13.199, 2.241, 6.445], [8.475, 6.066, 6.161], [1.351, 2.718, 7.676], [12.674, 7.309, 4.911], [8.594, 5.883, 3.743], [6.415, 6.818, 1.618], [9.574, 2.602, 6.914], [8.149, 9.32, 11.887], [9.188, 8.456, 6.03], [11.418, 7.929, 6.978], [0.581, 4.58, 8.864], [10.703, 5.534, 7.084], [2.222, 8.07, 1.697]], "Ge": [[5.185, 12.263, 4.911], [3.235, 10.131, 7.075], [13.682, 7.936, 11.853], [1.358, 10.238, 12.753], [4.598, 4.275, 9.566], [10.931, 11.309, 3.01], [9.615, 0.596, 3.886], [1.226, 5.761, 1.303], [6.501, 9.912, 7.013], [6.277, 9.503, 13.582], [11.134, 2.22, 12.248], [11.059, 3.529, 0.975], [10.796, 4.954, 3.11], [0.464, 1.39, 12.753], [2.087, 6.211, 4.748], [13.129, 13.276, 4.657], [4.94, 1.319, 4.237], [0.402, 11.251, 2.067], [6.515, 1.206, 8.258], [7.357, 3.808, 3.298], [12.885, 5.24, 0.342], [10.063, 13.249, 13.104], [8.994, 8.871, 1.134], [4.48, 1.751, 12.0], [12.873, 13.822, 10.245], [4.586, 6.877, 7.134], [6.722, 12.671, 12.13], [0.258, 10.511, 9.415], [2.845, 2.545, 1.157], [1.352, 0.521, 9.119]], "S": [[7.109, 9.907, 1.691], [13.17, 2.984, 11.739], [0.656, 7.276, 6.108], [4.441, 1.226, 0.228], [2.993, 8.125, 8.029], [6.308, 2.917, 5.067], [11.739, 6.534, 1.806], [1.065, 12.775, 3.572], [4.411, 0.11, 6.06], [5.819, 8.129, 5.774], [3.618, 5.172, 6.029], [3.429, 7.432, 3.483], [7.953, 11.329, 10.843], [10.577, 0.535, 10.881], [7.16, 11.361, 5.457], [12.319, 11.938, 1.385], [5.13, 7.578, 13.766], [7.89, 0.196, 13.29], [4.487, 2.445, 8.355], [2.004, 11.528, 0.524], [4.964, 10.985, 8.231], [13.109, 9.86, 12.84], [0.817, 1.592, 0.981], [2.829, 4.568, 0.214], [0.872, 4.895, 3.385], [13.595, 13.331, 12.378], [11.375, 1.223, 0.318], [12.376, 6.221, 12.27], [9.842, 9.87, 13.28], [8.412, 6.828, 0.48], [13.868, 0.075, 6.613]], "Se": [[11.585, 2.262, 8.218], [10.416, 9.016, 2.977], [9.018, 12.596, 2.624], [6.032, 5.979, 8.775], [6.068, 4.414, 1.378], [12.118, 11.655, 9.526], [3.535, 10.588, 4.74], [4.978, 11.428, 13.169], [8.983, 0.333, 6.148], [3.011, 2.506, 3.528], [9.665, 3.925, 12.902], [2.208, 1.998, 11.19], [5.553, 3.825, 11.708], [2.03, 7.93, 12.496], [1.087, 11.074, 7.267], [8.376, 9.177, 8.206], [8.527, 2.009, 2.291], [5.626, 13.423, 2.883], [11.812, 11.394, 5.184], [11.928, 1.14, 3.628], [8.223, 2.892, 8.861], [2.08, 11.252, 10.737], [0.212, 8.983, 2.69], [2.464, 5.427, 9.914], [13.585, 8.205, 9.511], [5.375, 0.019, 10.597]]}}, "structure_relaxed_by_dft": {"cubic_cell_side_angstrom": 13.956, "positions_angstrom": {"As": [[12.235, 5.066, 5.772], [13.4, 2.389, 6.207], [8.626, 6.298, 6.486], [1.413, 2.755, 7.614], [12.868, 7.319, 5.065], [8.815, 5.718, 4.117], [6.617, 6.792, 1.859], [9.798, 2.589, 6.397], [8.03, 9.226, 11.869], [9.36, 8.633, 5.9], [11.57, 8.262, 7.007], [0.582, 4.702, 8.635], [10.847, 5.934, 7.6], [2.235, 8.025, 1.734]], "Ge": [[5.008, 12.201, 4.91], [3.248, 10.13, 7.173], [13.637, 7.921, 12.028], [1.363, 10.256, 12.798], [4.56, 4.272, 9.626], [11.034, 11.239, 2.845], [9.706, 0.491, 3.723], [1.054, 5.761, 1.452], [6.569, 10.039, 7.007], [6.366, 9.422, 13.776], [11.055, 2.264, 11.987], [10.254, 3.587, 0.709], [10.942, 4.404, 3.592], [0.371, 1.465, 12.672], [2.203, 6.271, 4.844], [13.18, 13.323, 4.56], [4.67, 1.181, 4.216], [0.476, 11.335, 2.04], [6.604, 1.575, 7.509], [7.404, 3.776, 3.618], [12.696, 5.02, 0.558], [10.02, 13.288, 13.009], [9.247, 8.694, 1.033], [4.396, 1.671, 12.026], [12.87, 13.798, 10.192], [4.692, 6.931, 7.249], [6.617, 12.627, 12.218], [0.227, 10.442, 9.471], [2.728, 2.598, 1.134], [1.27, 0.535, 9.021]], "S": [[7.432, 9.779, 1.769], [13.124, 3.02, 11.587], [0.862, 7.421, 6.242], [4.307, 1.226, 0.258], [3.132, 8.164, 8.23], [6.091, 2.706, 5.187], [11.684, 6.161, 2.268], [1.141, 12.881, 3.51], [4.143, 13.947, 6.052], [5.93, 8.174, 5.875], [3.766, 5.234, 6.119], [3.536, 7.356, 3.448], [7.804, 11.249, 10.887], [10.612, 0.518, 10.63], [7.059, 11.453, 5.351], [12.439, 12.101, 1.337], [5.213, 7.514, 0.113], [7.856, 0.194, 13.231], [4.549, 2.43, 8.439], [2.065, 11.585, 0.488], [5.006, 11.081, 8.235], [13.13, 9.915, 12.921], [0.686, 1.686, 0.899], [2.799, 4.671, 0.372], [0.844, 4.965, 3.612], [13.523, 13.408, 12.363], [11.112, 1.343, 0.095], [12.261, 6.33, 12.587], [9.887, 9.662, 13.087], [8.523, 6.638, 0.566], [0.067, 0.155, 6.469]], "Se": [[11.682, 2.374, 7.886], [10.935, 8.882, 2.638], [9.1, 12.543, 2.447], [6.051, 5.981, 8.945], [6.063, 4.424, 1.73], [12.119, 11.595, 9.554], [3.435, 10.453, 4.816], [5.046, 11.35, 13.475], [9.112, 0.275, 6.011], [2.883, 2.559, 3.529], [9.502, 3.934, 12.224], [2.162, 1.978, 11.127], [5.389, 3.807, 11.811], [2.02, 7.95, 12.566], [1.09, 11.071, 7.348], [8.617, 9.566, 8.046], [8.344, 1.937, 2.377], [5.368, 13.335, 2.849], [11.861, 11.415, 5.058], [11.985, 1.2, 3.543], [8.3, 3.266, 8.124], [2.045, 11.266, 10.763], [0.368, 9.113, 2.854], [2.39, 5.387, 9.937], [13.569, 8.133, 9.637], [5.227, 13.837, 10.7]]}}, "run_times": ["melt and quench on a learned NEP in LAMMPS, and an anneal on PET-MAD-S 1.6, 6 runs (96 to 101 atoms): 1,089 to 2,146 s each on 4 vCPUs (AMD EPYC).", "r²SCAN+rVV10 relaxation in VASP, 6 runs (96 to 101 atoms): 768 to 3,635 s each on 16 vCPUs (AMD EPYC).", "r²SCAN response to a field in VASP, 3 runs (96 to 101 atoms): 3,006 to 3,530 s each on 16 vCPUs (AMD EPYC).", "r²SCAN+rVV10 force constants in VASP, 3 runs (96 to 101 atoms): 394 to 723 s each on 16 vCPUs (Intel Xeon).", "r²SCAN+rVV10 elastic constants in VASP, 6 runs (96 to 101 atoms): 779 to 9,885 s each on 16 vCPUs (AMD EPYC, Intel Xeon).", "HSE06 levels in VASP, 4 runs (96 to 101 atoms): 142 to 211 s each on 16 vCPUs (AMD EPYC).", "r²SCAN optical spectrum in VASP, 4 runs (96 to 101 atoms): 497 to 697 s each on 16 vCPUs (AMD EPYC, Intel Xeon).", "r²SCAN response to a field in VASP, with no result: 94 s on 16 vCPUs (AMD EPYC)."]}